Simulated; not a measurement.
{"film": "amorphous In–Ga–Zn oxide (In:Ga:Zn = 3:2:1)", "defect": "an oxygen vacancy", "method": "Plane-wave PAW DFT in VASP 6.6.1, with the potentials In_d, Ga_d_GW, Zn, O and H, at 450 eV, in a periodic amorphous cell of about 72 metal atoms, made self-consistent at the one k-point (¼, ¼, ¼). Each run begins with a rough one in PBEsol, which in a charged cell gives a BRMIX warning, as it starts from neutral atoms. Every run is a single point at a structure that r²SCAN relaxed in our DFT code, in a cell that a learned potential had quenched. A defect's structure is a minimum from a search about one site. It needn't be the lowest there, nor its charge the stable one. The cell has one defect for about 100 O, and a uniform background cancels any charge. Its O are matched to the perfect film's by the least movement, which also names any vacant site, and a distance from the defect is from the nearest of that site and its H. The O K edge is the absorption of X-rays by one O's 1s electron, in the dipole approximation, as the mean of three polarisations. The cell is made self-consistent, without spin, with a whole 1s electron or half of one taken from that O and from the cell, in the meta-GGA r²SCAN or LAK. With that density held, the empty levels are found at four special k-points. A line's energy is its level, plus the cost in total energy of the whole hole in the same functional, plus one constant for each method, which puts crystalline ZnO's highest peak at 537.6 eV, the median of seven published spectra, which span 1.1 eV. Lines are Gaussians, 1 eV wide at half height, and there are no vibrations or excitations of a second electron. Everything is for 528 to 548 eV. The edge is where the cross-section first reaches 0.25 Mb, the mean energy is weighted by it, and a peak is a maximum that stands out by 3% of the highest. An initial-state shift is the depth of r²SCAN's 1s level with no hole, less the mean in the perfect cell. For that, the levels of the half of the atoms that lie furthest from the defect are aligned with the perfect cell's. The O is the hydroxyl's, or at a vacancy the one within 4 Å whose level the vacancy changes most, up or down. It's compared with the O at the same site of the perfect film. A film's spectrum would be the mean over all its O. In, Ga and Zn count as bonded to O within 2.65, 2.35 and 2.5 Å, and to H within 2.45, 2.2 and 2.25, and H to O within 1.3.", "film's_making": "The film is modelled by 8 cubic, periodic and stoichiometric cells of 174 atoms, with no surface and no hydrogen of their own. A learned potential cooled each from a melt, at 10 K/ps from 1,900 to 700 K, at no pressure. r²SCAN relaxed the cells to zero pressure, though a cube keeps a shear stress of about 1 GPa, and aged them: it put a vacancy (neutral, and +2) or a proton at each O, or a hydride beside each metal atom, relaxed, undid that and relaxed again, and kept any form that was over 0.04 eV lower with no O–O or metal–metal bond. A wider search can still find lower ones. A sputtered or ALD film isn't made so, and its structure may differ.", "known_errors": "At three sites in r²SCAN with a whole hole, a 3×3×3 mesh in place of the four k-points changed the cross-section by 1% on average, and moved the edge and peaks by at most 0.1 eV, though a faint peak can come or go. No larger cell was tried, and no second code has repeated a spectrum.", "lab_check": "Six measured peaks of crystalline β-Ga₂O₃, In₂O₃ and Mg(OH)₂ were compared with our nearest ones. On the scale that we had fixed beforehand, from the highest peaks of ZnO and MgO, r²SCAN's with a whole hole were 1.0 eV off on average, or 30% of the peaks' spacing, which misses our bar of 15%. That matched different peaks of MgO, so after seeing the spectra we set the scale here on ZnO alone. On it the miss is 0.5 eV (15%) with a whole hole in either functional, which is no fresh test. Half a hole does as well on the oxides, but gives no separate first peak in the hydroxide. The heights weren't checked, and we found no measured spectrum of a film like these or of a defect.", "series": "O K edges: oxygen vacancies in amorphous In–Ga–Zn oxide (In:Ga:Zn = 3:2:1)", "cell": {"name": "cell 7, site 80", "atoms_with_no_defect": "In36 Ga24 Zn12 O102", "side_Å": 13.07, "film's_density_g/cm³": 6.15}, "charge": "0", "metals_about_the_vacant_site_in_the_perfect_film": "In2Ga2", "atoms_within_4_Å_of_the_defect_or_described_below,_by_their_numbers_in_this_cell,_xyz_in_Å": "the vacant site: 0.00 0.00 0.00; Ga 46: 1.06 -0.95 0.86; Ga 54: 0.51 1.43 0.91; In 15: -2.01 0.30 -0.12; O 90: -1.41 -1.46 -1.01; In 5: 0.50 -1.10 -2.03; O 126: -0.41 0.79 -2.30; O 170: -1.01 2.34 0.12; O 84: 1.34 -2.28 -0.48; O 120: -0.03 -1.79 2.08; O 143: 1.60 2.31 -0.37; O 98: 0.76 1.31 2.74; O 108: 2.62 -0.24 -1.73; O 136: -2.56 0.43 1.87; O 85: 2.92 -0.77 1.15; In 29: 0.28 2.87 -1.97; Ga 57: 3.03 1.44 -1.09; O 164: -3.55 1.56 -0.93", "about_this_form": ["The film doesn't go back once this defect is undone, so its changes include a lasting rearrangement."], "O": "atom 126", "is": "the most changed O within 4 Å", "neighbours_(and_how_many_O_each_metal_has)": "Ga at 1.84 Å (4 O), In at 2.12 Å (5 O), In at 2.21 Å (6 O)", "from_the_defect_Å": 2.47, "in_the_perfect_film": "Ga at 1.86 Å (5 O), In at 2.10 Å (6 O), In at 2.12 Å (6 O)", "moved_from_there_Å": 0.67, "initial-state_shift_in_r²SCAN_eV": 0.5, "of_which_the_change_from_the_perfect_film_eV": 1.04, "absorption_in_the_perfect_film": {"cross-section_in_Mb_at_every_0.5_eV_from_528_eV": {"r²SCAN, whole hole": "0.00 0.00 0.00 0.00 0.00 0.02 0.07 0.15 0.27 0.51 0.80 0.88 0.84 0.91 0.91 0.82 0.75 0.69 0.63 0.59 0.60 0.64 0.63 0.65 0.70 0.65 0.56 0.48 0.41 0.38 0.38 0.33 0.30 0.30 0.29 0.31 0.34 0.38 0.42 0.44 0.44", "r²SCAN, half a hole": "0.00 0.00 0.00 0.01 0.02 0.06 0.11 0.17 0.28 0.49 0.72 0.73 0.65 0.82 1.05 1.09 0.95 0.83 0.76 0.76 0.77 0.74 0.73 0.81 0.86 0.82 0.72 0.60 0.52 0.50 0.45 0.40 0.38 0.35 0.34 0.37 0.41 0.45 0.48 0.47 0.47", "LAK, whole hole": "0.00 0.00 0.00 0.00 0.01 0.02 0.07 0.15 0.26 0.49 0.77 0.86 0.84 0.92 0.90 0.80 0.73 0.65 0.61 0.58 0.58 0.62 0.61 0.62 0.67 0.64 0.55 0.47 0.40 0.37 0.37 0.33 0.30 0.30 0.28 0.30 0.34 0.38 0.42 0.43 0.43"}, "peaks_in_eV_(and_Mb)": {"r²SCAN, whole hole": "533.4 (0.88), 534.7 (0.93), 540.0 (0.70)", "r²SCAN, half a hole": "533.2 (0.76), 535.3 (1.10), 540.0 (0.86)", "LAK, whole hole": "534.7 (0.93), 540.1 (0.68)"}, "edge_eV": {"r²SCAN, whole hole": 531.93, "r²SCAN, half a hole": 531.9, "LAK, whole hole": 531.96}, "mean_energy_eV": {"r²SCAN, whole hole": 538.61, "r²SCAN, half a hole": 538.85, "LAK, whole hole": 538.61}}, "absorption_with_the_defect": {"cross-section_in_Mb_at_every_0.5_eV_from_528_eV": {"r²SCAN, whole hole": "0.00 0.00 0.00 0.00 0.00 0.01 0.05 0.17 0.37 0.57 0.76 0.98 1.14 1.08 0.84 0.64 0.55 0.59 0.68 0.77 0.77 0.70 0.67 0.66 0.59 0.52 0.45 0.39 0.37 0.37 0.38 0.35 0.33 0.30 0.27 0.27 0.30 0.34 0.35 0.36 0.36", "r²SCAN, half a hole": "0.00 0.00 0.00 0.00 0.00 0.02 0.08 0.22 0.41 0.63 0.76 0.80 0.96 1.13 1.07 0.83 0.72 0.73 0.80 0.89 0.90 0.86 0.89 0.87 0.80 0.69 0.57 0.50 0.47 0.48 0.47 0.43 0.39 0.34 0.31 0.31 0.35 0.38 0.40 0.39 0.39", "LAK, whole hole": "0.00 0.00 0.00 0.00 0.00 0.01 0.05 0.18 0.37 0.55 0.74 0.96 1.12 1.05 0.82 0.64 0.54 0.57 0.65 0.72 0.74 0.69 0.64 0.62 0.57 0.51 0.45 0.38 0.36 0.35 0.36 0.35 0.33 0.30 0.27 0.27 0.29 0.33 0.35 0.36 0.35"}, "peaks_in_eV_(and_Mb)": {"r²SCAN, whole hole": "534.1 (1.15), 537.7 (0.78)", "r²SCAN, half a hole": "534.6 (1.14), 537.8 (0.91), 539.1 (0.90)", "LAK, whole hole": "534.1 (1.13), 537.9 (0.74)"}, "edge_eV": {"r²SCAN, whole hole": 531.71, "r²SCAN, half a hole": 531.59, "LAK, whole hole": 531.69}, "mean_energy_eV": {"r²SCAN, whole hole": 538.29, "r²SCAN, half a hole": 538.48, "LAK, whole hole": 538.29}}, "change_from_the_perfect_film_eV": {"edge": {"r²SCAN, whole hole": -0.22, "r²SCAN, half a hole": -0.31, "LAK, whole hole": -0.28}, "mean energy": {"r²SCAN, whole hole": -0.32, "r²SCAN, half a hole": -0.37, "LAK, whole hole": -0.32}}, "run_times": ["r²SCAN ground state, with core levels and field gradients, in VASP, 2 runs (173 to 174 atoms): 902 to 1,096 s each on 16 vCPUs (AMD EPYC, Intel Xeon).", "r²SCAN single point with a core hole, and its absorption at that density, in VASP, 2 runs (173 to 174 atoms): 1,632 to 2,697 s each on 16 vCPUs (AMD EPYC, Intel Xeon).", "r²SCAN single point with half a core hole, and its absorption at that density, in VASP, 2 runs (173 to 174 atoms): 1,610 to 2,945 s each on 16 vCPUs (Intel Xeon).", "LAK single point with a core hole, and its absorption at that density, in VASP, 2 runs (173 to 174 atoms): 3,191 to 3,354 s each on 16 vCPUs (AMD EPYC).", "LAK ground state, with core levels and field gradients, in VASP, 2 runs (173 to 174 atoms): 788 to 807 s each on 16 vCPUs (AMD EPYC, Intel Xeon)."]}